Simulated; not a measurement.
{"formula": "Fe3Ge", "space_group": "Pmmn", "property": "relaxed structure and formation energy", "method": {"name": "r²SCAN", "program": "dft", "known_error": "On magnetic metals in our tests, it missed measured formation enthalpies by 0.08 eV per atom and volumes by 2% on average. Its competing phases and elements may have used any of our builds. Put on one zero, their energies agreed within 0.13 meV per atom in nine of ten, but about one magnetic run in fifty ended in another state."}, "notes": ["A learned potential took the relaxation's first steps, and DFT finished it. No distortion of lower symmetry was looked for, except any that an order of spins or orbitals brings, so the crystal may be unstable against one.", "The hull is built from a list of measured and predicted phases of these elements, in the same method. Most of those were relaxed by a learned potential and then loosely by DFT, which in a few left the potential's cell as it was.", "In our tests the cohesive energies of 22 transition metals missed by 0.4 eV per atom on average, and a compound carries its elements' errors in proportion.", "The states at the Fermi level are averaged over about 0.1 eV.", "A label such as Fe1 counts that element's sites, in the structure's order.", "The formation energy is relative to ferromagnetic bcc Fe and diamond Ge.", "r²SCAN puts the magnetic metals Cr, Fe and Co too low in energy beside many of their compounds, so one that has been made can seem unstable, most of all where that element is among its competing phases. In our tests, the formation energies of CoSb, Co₂P, Zr₂Co, HfCo₂, FeGe, FeSi and Cr₃Si lay about 0.1 to 0.2 eV per atom above measured ones, but those of Pt's alloys with Cr or Fe (CrPt₃, FePt, FePt₃ and Fe₃Pt) lay about as far below.", "r²SCAN can give a metal moments that are too large, or that the real one lacks, and can choose the wrong order."], "structure": {"origin_choice": 2, "cell": {"a": 4.247, "b": 5.085, "c": 4.569}, "sites": [["Fe", "2a", 0.25, 0.25, 0.1432], ["Fe", "4e", 0.25, 0.5098, 0.651], ["Ge", "2b", 0.25, 0.75, 0.1649]], "relaxed_in": "r²SCAN", "before_relaxation": {"source": "a guess, made by putting other elements into a known structure and scaling its cell", "space_group": "Pmmn", "origin_choice": 2, "cell": {"a": 4.184, "b": 5.227, "c": 4.454}, "sites": [["Fe", "2a", 0.25, 0.25, 0.1957], ["Fe", "4e", 0.25, 0.5019, 0.669], ["Ge", "2b", 0.25, 0.75, 0.1703]]}}, "values": {"formation_energy_eV_per_atom": -0.005, "energy_above_hull_meV_per_atom": 71, "cohesive_energy_eV_per_atom": 4.47, "band_gap_eV": 0.0, "states_at_fermi_level_per_eV_per_atom": 0.47, "unenhanced_sommerfeld_coefficient_mJ_per_K2_per_mol_of_atoms": 1.11, "density_g_per_cm3": 8.08, "volume_Å3_per_atom": 12.33, "magnetic_order": "ferromagnetic", "kind_of_order_is_decided_in_this_method": true, "net_moment_μB_per_formula_unit": 7.83, "dimensions_of_bonding": 3, "is_polar": false, "nearest_neighbours_Å": {"Fe–Fe": 2.44, "Fe–Ge": 2.53}, "neighbours": {"Fe1": "4 Ge (2 at 2.54 and 2 at 2.55 Å) and 8 Fe (2 at 2.61, 4 at 2.62 and 2 at 2.67 Å) [anticuboctahedron]", "Fe2": "8 Fe at 2.44 to 2.67 Å and 4 Ge (1 at 2.53, 2 at 2.64 and 1 at 2.65 Å) [anticuboctahedron]", "Ge": "12 Fe at 2.53 to 2.65 Å [anticuboctahedron]"}, "shortest_distances_of_other_pairs_Å": {"Ge–Ge": 3.64}, "lowest_mixture_of_other_formulas": [{"formula": "Fe4Ge", "space_group": "P-1", "share_of_atoms": 0.938, "formation_energy_eV_per_atom": -0.062, "structure_is_by_analogy": true}, {"formula": "Ge", "share_of_atoms": 0.062}], "energy_above_that_mixture_meV_per_atom": 54, "lower_form_from_the_search_of_magnetic_orders": {"space_group": "I4/mmm", "cell": {"a": 4.247, "c": 5.36}, "sites": [["Fe", "2a", 0, 0, 0], ["Fe", "4d", 0, 0.5, 0.25], ["Ge", "2b", 0, 0, 0.5]]}}, "measured": ["Measured on Fe3Ge (hexagonal D0_19 (ε), P63/mmc): saturation moment per atom 1.65 μB (0 K).", "Measured on Fe3Ge (Ni3Sn type, P63/mmc): saturation moment per atom 1.43 μB.", "Measured on Fe3Ge (P63/mmc): volume 12.21 Å³/atom (diffraction)."], "notes_on_the_results": {"notes": ["The search of magnetic orders also led to another form, with space group I4/mmm and 12.08 Å³ per atom, which is 15 meV per atom lower. That form is ferromagnetic, with moments of up to 2.74 μB within atomic spheres.", "Neighbours in that form: Fe1 has 8 Fe at 2.51 Å and 2 Ge at 2.68 Å. Fe2 has 6 Fe (4 at 2.51 and 2 at 2.68 Å) and 4 Ge at 2.51 Å. Ge has 10 Fe (8 at 2.51 and 2 at 2.68 Å).", "The other values and the later notes are of the crystal, and not of that form.", "The crystal lies 71 meV per atom above another structure of this formula, one from the Materials Project in space group Pm-3m. That structure has a formation energy of −0.075 eV per atom and 12.3 Å³ per atom, and is listed with 4 atoms in its primitive cell. On its own mesh of k-points, that structure's gap is zero in r²SCAN. The Materials Project or the COD lists a sample in that space group."]}, "run_times": {"relaxation_and_ground_state": ["The learned potential PET-OMat, first guess at the structure, which DFT may not use (8 atoms): 16 s on 4 vCPUs (AMD EPYC).", "r²SCAN single point, 10 runs: from 8 s (8 atoms, 96 k-points, spin-polarised) to 29 s (8 atoms, 480 k-points, spin-polarised, light settings) on 4 vCPUs (AMD EPYC), summing to 2.9 min.", "r²SCAN single point, 15 runs (spin-polarised): from 9 s (16 atoms, 252 k-points, light settings) to 18 s (16 atoms, 240 k-points, light settings) on 16 vCPUs (AMD EPYC), summing to 3.0 min.", "r²SCAN relaxation, 8 runs (spin-polarised): from 14 s (8 atoms, 360 k-points, 10 steps) to 77 s (16 atoms, 432 k-points, 7 steps) on 16 vCPUs (AMD EPYC), summing to 6.4 min.", "r²SCAN single point with band energies (8 atoms, 864 k-points, bands at 360 k-points, spin-polarised): 22 s on 16 vCPUs (AMD EPYC).", "Together these used 2.8 vCPU-hours."]}}